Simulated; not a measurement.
{"material": "amorphous Ge₁₉Sb₁₈Te₅₁Se₁₂", "family": "selector and phase-change alloys", "design": {"base": "Te", "second": "Sb", "second_percent": 18, "third": "Se", "third_percent": 12, "fourth": "Ge", "fourth_percent": 19}, "nominal_atomic_percent": {"Ge": 19.0, "Sb": 18.0, "Se": 12.0, "Te": 51.0}, "method": "One cell of this glass, which learned potentials quenched from the melt and DFT then relaxed. One cell's values scatter about the glass's. The melts were cooled under a load, which was chosen to bring six trial glasses near their measured densities. So fast a quench leaves more disorder than a real glass has, and the composition may really crystallise or unmix. VASP then calculated the cells in r²SCAN+rVV10 at one k-point, without spin. A cell counts as relaxed if no force is over 0.15 eV/Å. A learned potential proposes how the ions follow a strain or a field, and directions in which it slides are pinned. That can leave one cell's modulus a fifth too high. The moduli are Voigt's averages, an upper bound. Neighbours are counted within 0.4 Å of the sum of their covalent radii but not across four-membered rings, and their means are over the atoms. The mean bond length averages each kind of bond's median. The formation energy is from the elements' crystals and molecules, whose runs had their own cutoff and k-meshes, with no correction. The electrons' responses are plain r²SCAN's. The spectrum is of independent electrons on a finer mesh, with the empty bands raised by HSE06's shift. Tauc's line is fitted where α is 100,000 to 400,000 per cm. The index is at 1550 nm, from that spectrum alone. The index leaves out the defects' absorption, below the Tauc gap or under 0.25 eV in r²SCAN. A nearly gapless cell's index can be a fifth from the others'.", "check_against_measurements": {"summary": "Against measurements on chalcogenide films and glasses, this method's mean error, and its root-mean-square error in a change, were: density 3% low and 4% (32 cases, and 1 with no value); Young's modulus 14% low and 20% (32 cases); index 7% high and 11% (18 cases); dielectric constant κ 4% high and 24% (8 cases, and 2 with no value); Tauc gap 22% low and 29% (27 cases). Over amorphous materials of all sorts, they were 1% high and 2% for 50 bond lengths, and 1% high and 13% for 53 coordination numbers. Between like materials the Tauc gap did no better than predicting no change. There were too few cases to judge dielectric constant κ. No formation energy or thermal conductivity was compared.", "properties": {"density": {"bar": "met", "least_change_taken_as_resolved": "10%"}, "Young's modulus": {"bar": "missed, with an error in a change of 20%, against a bar of 13% and 44% for predicting no change", "least_change_taken_as_resolved": "22%"}, "refractive index": {"bar": "missed, with an error in a change of 11%, against a bar of 3.5% and 22% for predicting no change", "least_change_taken_as_resolved": "13%"}, "mean bond length": {"bar": "missed, with an error in a change of 2.7% among films, against a bar of 2% and 22% for predicting no change", "least_change_taken_as_resolved": "4%"}, "mean coordination number": {"bar": "missed, with an error in a change of 13% (15% among films), against a bar of 10% and 69% for predicting no change", "least_change_taken_as_resolved": "17%"}}, "failed": {"Tauc gap, between like materials": "an error in a change of 29%, against a bar of 9% and 24% for predicting no change"}}, "atoms_in_the_cell": {"Ge": 19, "Sb": 18, "Se": 12, "Te": 51}, "density_g_per_cm3": 5.544, "youngs_modulus_gpa": 22.281, "mean_coordination": 2.68, "mean_bond_length_angstrom": 2.761, "formation_energy_ev_per_atom": -0.009, "refractive_index": 4.686, "tauc_gap_ev": 0.572, "bulk_modulus_gpa": 17.728, "shear_modulus_gpa": 8.633, "hse06_gap_between_levels_at_gamma_ev": 0.6, "failures": ["It gave no response to a field. Its Born charges missed their sum rule by over 0.1 e an atom, as a stalled run's can, and it is left out."], "structure_from_the_learned_potential": {"cubic_cell_side_angstrom": 14.79, "positions_angstrom": {"Ge": [[5.42, 13.093, 4.541], [6.343, 13.633, 11.851], [10.357, 6.961, 9.221], [7.195, 4.834, 7.374], [8.509, 1.127, 7.997], [10.807, 4.853, 1.056], [14.675, 7.484, 7.848], [0.576, 9.735, 2.181], [4.844, 9.335, 3.204], [13.466, 13.77, 4.872], [4.775, 7.084, 13.599], [10.407, 12.599, 3.18], [5.381, 1.822, 5.93], [10.14, 4.058, 8.967], [2.248, 0.101, 5.775], [11.938, 0.268, 10.632], [9.208, 13.25, 10.496], [2.406, 6.973, 10.474], [5.302, 0.483, 14.656]], "Sb": [[1.588, 10.858, 9.116], [14.33, 10.323, 12.952], [14.727, 5.408, 11.253], [13.702, 2.547, 6.19], [2.078, 11.446, 4.484], [8.463, 13.409, 0.152], [8.125, 7.622, 1.877], [8.612, 7.736, 5.945], [2.687, 3.442, 8.098], [7.263, 3.788, 2.634], [11.337, 9.298, 1.23], [1.628, 5.721, 0.615], [13.315, 13.122, 0.808], [12.286, 5.816, 12.894], [9.421, 11.399, 7.446], [1.399, 14.09, 12.882], [3.424, 3.012, 12.948], [2.088, 7.122, 4.871]], "Se": [[14.649, 8.981, 9.725], [2.635, 8.294, 2.254], [7.106, 7.078, 8.135], [2.558, 7.702, 13.018], [3.063, 1.124, 0.258], [1.967, 6.351, 7.708], [3.58, 12.615, 6.288], [9.715, 0.324, 11.808], [10.852, 14.299, 1.514], [4.236, 11.758, 2.728], [5.593, 12.94, 14.136], [7.659, 13.805, 8.685]], "Te": [[13.837, 0.525, 13.824], [4.04, 8.99, 9.443], [6.419, 6.537, 11.658], [14.565, 14.266, 7.358], [11.092, 8.089, 11.626], [13.847, 8.172, 0.445], [7.335, 10.327, 9.175], [12.98, 1.436, 3.793], [4.379, 4.957, 0.371], [2.006, 1.204, 10.819], [0.857, 3.425, 2.213], [0.396, 3.896, 13.619], [4.818, 4.432, 6.171], [12.829, 5.727, 8.582], [14.674, 2.875, 9.86], [13.421, 5.092, 2.588], [8.418, 8.347, 13.322], [14.384, 8.536, 5.439], [14.674, 12.56, 10.966], [3.555, 10.524, 11.737], [5.933, 9.07, 14.778], [6.54, 6.392, 3.883], [7.998, 5.276, 0.298], [8.263, 11.445, 2.211], [7.826, 1.124, 5.488], [12.446, 10.96, 3.248], [4.245, 0.936, 8.086], [11.472, 12.466, 9.574], [7.127, 0.602, 1.726], [4.109, 12.993, 10.511], [7.484, 3.153, 9.425], [3.921, 8.968, 5.8], [1.62, 3.067, 5.479], [12.97, 5.178, 5.402], [14.646, 11.39, 6.663], [4.247, 0.842, 3.833], [8.006, 11.267, 11.766], [10.979, 8.902, 7.375], [4.267, 4.925, 10.588], [9.588, 4.658, 6.308], [7.248, 10.325, 5.82], [10.967, 3.511, 11.961], [10.665, 7.287, 3.271], [1.261, 11.494, 0.128], [10.688, 2.49, 14.578], [11.089, 1.493, 8.208], [10.492, 13.638, 5.518], [9.958, 3.223, 3.059], [6.056, 1.839, 12.568], [1.078, 13.861, 3.354], [11.881, 11.57, 13.686]]}}, "structure_relaxed_by_dft": {"cubic_cell_side_angstrom": 14.892, "positions_angstrom": {"Ge": [[5.509, 13.196, 4.539], [6.505, 13.664, 11.95], [9.104, 7.89, 9.32], [7.231, 5.013, 7.482], [8.577, 1.193, 8.098], [10.725, 4.553, 1.162], [14.846, 7.484, 7.859], [0.65, 9.962, 2.304], [4.935, 9.42, 3.256], [13.677, 13.784, 5.038], [4.803, 6.948, 13.821], [10.425, 12.72, 3.077], [5.429, 1.913, 6.0], [10.364, 4.116, 8.881], [2.417, 0.095, 5.96], [12.309, 0.151, 10.326], [9.487, 13.355, 10.427], [2.455, 6.867, 10.566], [5.291, 0.363, 14.649]], "Sb": [[1.634, 10.862, 9.326], [14.427, 10.286, 13.17], [14.715, 5.876, 11.705], [13.852, 2.636, 6.298], [2.225, 11.473, 4.706], [8.701, 13.859, 0.003], [8.065, 7.54, 1.565], [8.838, 7.794, 5.491], [2.777, 3.444, 8.214], [7.267, 3.786, 2.777], [11.393, 9.398, 1.282], [1.589, 5.621, 0.738], [13.619, 13.297, 0.781], [12.225, 5.949, 13.334], [9.22, 11.477, 7.148], [1.65, 14.124, 12.652], [3.292, 2.885, 12.95], [2.176, 7.192, 4.848]], "Se": [[14.75, 8.962, 9.759], [2.66, 8.443, 2.353], [6.95, 7.34, 7.931], [2.65, 7.633, 13.088], [3.03, 0.925, 0.139], [2.019, 6.358, 7.691], [3.823, 12.699, 6.411], [10.21, 0.243, 11.756], [10.996, 14.464, 1.478], [4.227, 11.843, 2.804], [5.789, 12.929, 14.252], [7.68, 14.041, 8.917]], "Te": [[14.171, 0.404, 13.755], [4.061, 8.877, 9.565], [6.489, 6.403, 11.915], [14.767, 14.303, 7.549], [11.168, 8.241, 12.068], [13.973, 8.285, 0.736], [7.452, 10.037, 9.733], [12.976, 1.343, 4.028], [4.319, 4.867, 0.512], [1.66, 1.5, 10.867], [0.704, 3.25, 2.238], [0.37, 3.943, 13.712], [4.832, 4.556, 6.324], [12.728, 5.979, 8.58], [14.246, 3.878, 9.782], [13.413, 4.912, 2.645], [8.663, 8.389, 13.451], [14.619, 8.62, 5.463], [14.732, 12.491, 11.082], [3.692, 10.43, 11.875], [5.863, 8.98, 0.142], [6.554, 6.479, 3.847], [7.946, 5.004, 0.277], [8.343, 11.711, 1.864], [7.842, 1.08, 5.616], [12.367, 11.025, 3.378], [4.341, 1.008, 8.216], [11.601, 12.612, 9.165], [7.126, 0.787, 1.603], [4.35, 12.806, 10.529], [7.663, 3.288, 9.513], [4.013, 9.003, 5.873], [1.658, 3.026, 5.551], [12.86, 5.162, 5.435], [14.859, 11.509, 6.901], [4.251, 0.91, 3.908], [8.5, 11.42, 11.911], [10.844, 9.067, 7.385], [4.347, 4.851, 10.708], [9.573, 4.809, 6.356], [7.593, 10.395, 5.042], [10.745, 3.865, 12.153], [10.754, 7.208, 3.262], [1.271, 11.646, 0.102], [10.957, 2.371, 14.478], [11.182, 1.559, 8.088], [10.43, 13.636, 5.527], [9.916, 3.016, 3.223], [5.909, 1.628, 12.444], [1.141, 13.941, 3.603], [12.053, 11.623, 13.95]]}}, "run_times": ["melt and quench on a learned NEP in LAMMPS, and an anneal on PET-MAD-S 1.6, 6 runs (100 atoms): 1,103 to 1,440 s each on 4 vCPUs (AMD EPYC).", "r²SCAN+rVV10 relaxation in VASP, 6 runs (100 atoms): 530 to 1,922 s each on 16 vCPUs (AMD EPYC, Intel Xeon).", "r²SCAN response to a field in VASP, 4 runs (100 atoms): 2,557 to 9,068 s each on 16 vCPUs (AMD EPYC, Intel Xeon).", "r²SCAN+rVV10 force constants in VASP, 3 runs (100 atoms): 520 to 879 s each on 16 vCPUs (AMD EPYC, Intel Xeon).", "r²SCAN+rVV10 elastic constants in VASP, 6 runs (100 atoms): 870 to 1,711 s each on 16 vCPUs (AMD EPYC, Intel Xeon).", "HSE06 levels in VASP, 4 runs (100 atoms): 185 to 450 s each on 16 vCPUs (AMD EPYC, Intel Xeon).", "r²SCAN optical spectrum in VASP, 4 runs (100 atoms): 721 to 1,063 s each on 16 vCPUs (AMD EPYC)."]}